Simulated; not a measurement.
{"formula": "Sc2Mg3Ag3", "space_group": "R3m", "property": "Bader charges", "method": {"name": "r²SCAN, with Bader's analysis of the density", "program": "our DFT code", "known_error": "In our tests on over 100 crystals, our DFT code's and VASP's mean charges of an element differed by 0.01 e in the median, and by about 0.3 e at most, in perchlorates, where our DFT code's match a calculation with all the electrons."}, "notes": ["Sites are numbered by element in the order of the structure's list, and are given only where an element's atoms differ by 0.05 e or more.", "A Bader charge is not an oxidation state: in a salt it's usually smaller, and in an alloy it also counts how the atoms share the space.", "Our own script averages the atoms' charges, and gives any maximum of the density on a bond between two like atoms of a non-metal or metalloid to those atoms.", "Electrons between the atoms, as in an electride, count as an atom's unless the density has a maximum there."], "values": {"mean_charges_e": {"Sc": 1.44, "Mg": 1.26, "Ag": -2.22}, "charges_of_unlike_sites_e": {"Sc1": 1.38, "Sc2": 1.49, "Mg1": 1.49, "Mg2": 0.8, "Mg3": 1.49, "Ag1": -1.71, "Ag2": -2.47, "Ag3": -2.48}, "mean_basin_volumes_Å3": {"Sc": 13.0, "Mg": 8.7, "Ag": 34.8}}, "structure": {"cell": {"a": 4.802, "c": 23.531}, "sites": [["Sc", "3a", 0, 0, 0], ["Sc", "3a", 0, 0, 0.4886], ["Mg", "3a", 0, 0, 0.2401], ["Mg", "3a", 0, 0, 0.6179], ["Mg", "3a", 0, 0, 0.747], ["Ag", "3a", 0, 0, 0.1209], ["Ag", "3a", 0, 0, 0.3631], ["Ag", "3a", 0, 0, 0.8739]], "relaxed_in": "r²SCAN", "starting_structure": "a calculated one from the Alexandria database"}, "ground_state": {"method": "r²SCAN", "program": "our DFT code", "energy_above_hull_meV_per_atom": 3, "magnetic_order": "none"}, "run_times": {"this_property": ["Our DFT code, r²SCAN single point with Bader charges (8 atoms, 500 k-points): 25 s on 4 vCPUs (AMD EPYC)."]}}